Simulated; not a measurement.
{"formula": "Y3RhPt2In2Sn", "space_group": "Amm2", "property": "Mössbauer parameters", "of": {"nucleus": "119Sn"}, "method": {"name": "r²SCAN", "program": "dft", "known_error": "In our tests its isomer shifts missed 27 measured ones by 0.12 mm/s on average, and its splittings were typically a quarter off, and too large for tin(II)."}, "notes": ["The parameters are for atoms at rest. Velocities are for the γ ray of 23.87 keV. The splitting has the sign of eQVzz, for the excited level's tabulated quadrupole moment Q of −132 mb (Stone, IAEA, INDC(NDS)-0833, 2021).", "The isomer shift is against CaSnO₃ or SnO₂, from the density at the nucleus by a straight line that is fitted to the measured shifts of 27 sites. How well it ranks similar crystals hasn't been tested.", "Spin–orbit coupling is left out, which can move the gradients at and beside Pt, In and Sn. In our tests it moved some heavy elements' by next to nothing, and Bi's in Bi₂Se₃ by over half."], "values": {"sites": {"Sn": {"isomer_shift_mm_per_s": 1.69, "quadrupole_splitting_mm_per_s": 0.23, "Vzz_1e21_V_per_m2": -2.72, "asymmetry": 0.19, "Vzz_axis": "along b"}}}, "structure": {"cell": {"a": 3.796, "b": 13.268, "c": 7.653}, "sites": [["Y", "2a", 0, 0, 0], ["Y", "4d", 0, 0.2037, 0.391], ["Rh", "2a", 0, 0, 0.5855], ["Pt", "4e", 0.5, 0.1664, 0.0952], ["In", "4e", 0.5, 0.1284, 0.7232], ["Sn", "2b", 0.5, 0, 0.337]], "relaxed_in": "r²SCAN", "starting_structure": "a calculated one from the Open Quantum Materials Database"}, "ground_state": {"method": "r²SCAN", "program": "dft", "energy_above_hull_meV_per_atom": 0, "magnetic_order": "none"}, "notes_on_the_results": {"notes": ["By Löwdin's projections, Sn's valence shell holds 1.33 s and 2.91 p electrons, of which the p orbital along the axis of Vzz holds 1.04 electrons, and the two across it 0.94 each on average. These counts move charge from anions to cations, so they compare only between sites with like neighbours, and to about 0.03 electron. In our tests an imbalance of under 0.2 electron followed the gradient poorly. In a few test crystals an s electron was worth about +3.6 mm/s of shift, and a p electron −0.4."]}, "run_times": {"this_property": ["r²SCAN single point with electric field gradients, 2 runs (9 atoms): 19 s (1,040 k-points) and 36 s (2,048 k-points) on 16 vCPUs (AMD EPYC).", "r²SCAN single point (9 atoms, 480 k-points): 59 s on 4 vCPUs (AMD EPYC).", "Together these used 19 vCPU-minutes."]}}